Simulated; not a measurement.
{"material": "amorphous SiO₂/largely crystalline HfO₂ with an oxide layer of 75% Li and 25% Na", "family": "dipole layers between amorphous silica and largely crystalline hafnia", "design": {"dopant": "Li", "codopant": "Na", "share": 25}, "added_cations_1e14_per_cm2": {"Li": 5.44, "Na": 1.81}, "method": "Learned potentials made this structure. NEP89 quenched the two films, and PET-MAD relaxed them, and then, with every mass set to 25 u, melted the middle of the stack at 5000 K, held it at 3200 K for 4.5 ps, cooled it to 1400 K in 9 ps and then to 100 K, and relaxed it. r²SCAN at 500 eV (PAW, Γ point, dipole correction) then relaxed it for up to 12 steps, towards 0.12 eV/Å. Atoms tagged 0 stayed where the potentials put them, and those tagged 2 moved as one body. The undoped stacks' and crystalline oxides' values were calculated beforehand in the DFT code, with the same PAW files. A threshold shift is the vacuum step of a blank, which is the same stack with a layer of HfO₂, less this stack's.", "check_against_measurements": "This method missed its check: for six elements, differences between mean shifts were 0.32 V off, where 0.25 was allowed and predicting no change gives 0.44. That supports a large change's direction, and not its size. The other quantities are unchecked. No measured shift was compared for Li. No measured shift was compared for Na.", "limits": "There is no silicon channel, gate metal or fixed charge, and the layer was put at the interface by hand. The potentials have no explicit long-range electrostatics. PET-MAD's energies favour large dipoles more than r²SCAN's do, so it probably exaggerates differences between layers. The slab's free faces can set its gap. The melt's height is fixed by an assumed volume for each oxide, which the added thickness mostly repeats.", "note": "This is one small glass. Its step scatters from glass to glass by 0.6 to 1.2 V, depending on the layer, so only the mean of many is a prediction. A state's shares are as the DFT code divides it among the atoms, and another division would give other shares.", "zero_of_the_shifts": "The blank only adds HfO₂ to HfO₂, which should shift nothing, yet its vacuum step lies 0.26 ± 0.05 V from that of the stack with no layer, for an unknown cause. So the zero of these shifts is unsure by about that much, and those from the blank were mostly more negative than the measured ones.", "threshold_shift_of_all_cells_V": {"mean": -1.028, "standard_error": 0.078, "cells": 127, "mean_from_the_stack_with_no_layer": -0.762}, "r2SCAN": {"vacuum_step_hafnia_less_silica_eV": -0.99, "slab_gap_eV": 4.359, "highest_filled_state_shares": {"O": 0.94, "Si": 0.0, "Hf": 0.05, "Na": 0.0, "Li": 0.01}, "lowest_empty_state_shares": {"O": 0.44, "Si": 0.01, "Hf": 0.53, "Na": 0.01, "Li": 0.01}, "threshold_shift_V": 0.194, "largest_force_left_eV_per_angstrom": 0.088, "dopants": {"Li": {"effective_coordination_number": 3.07, "oxygen_bond_angstrom": 1.983, "share_of_its_oxygens_on_Si": 0.75, "share_of_its_oxygens_on_Hf": 0.56}, "Na": {"effective_coordination_number": 3.69, "oxygen_bond_angstrom": 2.499, "share_of_its_oxygens_on_Si": 0.62, "share_of_its_oxygens_on_Hf": 0.75}}, "Si_O_Si_bridges": 43, "oxygens_on_one_Si": 11, "O_O_bonds": 0}, "structure_from_the_learned_potentials": {"cell_angstrom": [10.5, 10.5, 28.0], "elements": "O Si O O Si O O O Si O O O Si Si O O Si O O Si Si Si O O O O O O O Si Si O O Si O Si Si O Si O O O O O O O Si O O Si O Si O Si O Si O O O Si O O O Si O O Si Si O O O O O O Hf O O Hf O Hf O Hf O O Hf O O O O O O Hf O O Hf Hf O O Hf O Hf O O O O O O Hf Hf Hf O Hf O Hf Hf O Hf O O O O Hf O O O Hf Hf O O Hf O O O Hf O O Hf O O O Hf O O O O Na O Li O O Li Li Li Li Li Na", "tags": "111010011110011110000000011011011100110100001000111110100110100100001011222122221211212122112121111122112111112221121122112212211222121112221221111111111111", "positions_angstrom": [[3.045, 9.601, 14.516], [3.204, 0.19, 15.732], [5.953, 6.149, 9.31], [5.727, 4.44, 7.514], [3.918, 8.37, 11.819], [9.86, 3.636, 6.114], [4.069, 10.345, 7.853], [7.456, 7.794, 10.549], [0.627, 1.836, 12.127], [6.795, 3.823, 9.848], [5.326, 8.575, 12.582], [3.89, 1.062, 5.511], [5.192, 7.603, 6.299], [6.203, 0.859, 11.112], [0.846, 5.035, 10.292], [3.196, 5.79, 9.346], [1.622, 6.265, 9.507], [2.062, 2.992, 5.863], [9.553, 6.292, 6.272], [6.739, 4.906, 8.672], [4.602, 10.347, 6.308], [10.162, 10.208, 6.74], [0.714, 2.523, 8.051], [4.682, 3.587, 5.426], [3.867, 2.398, 7.769], [3.517, 0.218, 18.976], [2.264, 1.634, 12.423], [0.279, 1.008, 5.943], [8.834, 2.178, 9.269], [8.489, 8.644, 9.624], [3.622, 2.554, 6.15], [1.419, 7.62, 10.302], [4.855, 1.17, 12.026], [6.885, 8.227, 12.042], [6.201, 0.14, 6.475], [4.479, 6.776, 9.142], [2.555, 8.062, 14.373], [0.536, 1.541, 10.499], [4.22, 1.172, 8.795], [3.14, 1.202, 9.988], [7.399, 4.626, 5.538], [4.439, 8.884, 5.601], [8.222, 4.952, 7.985], [5.248, 6.187, 5.504], [5.668, 1.096, 9.567], [1.017, 6.368, 7.98], [5.783, 4.693, 5.922], [9.318, 7.638, 8.608], [10.029, 6.005, 12.419], [10.427, 4.684, 11.565], [3.056, 9.731, 11.645], [3.338, 0.809, 11.555], [0.961, 7.942, 14.614], [8.778, 4.847, 6.439], [6.959, 10.028, 11.521], [7.301, 9.563, 6.978], [8.658, 9.953, 6.199], [0.685, 3.5, 12.415], [3.037, 7.472, 12.895], [10.303, 7.266, 7.364], [7.272, 2.047, 11.495], [10.142, 0.188, 8.294], [4.367, 7.405, 7.669], [8.043, 2.982, 10.414], [7.586, 9.566, 8.581], [0.325, 8.695, 6.71], [10.347, 1.604, 9.062], [0.586, 2.57, 6.435], [9.011, 4.009, 11.16], [6.732, 8.081, 6.576], [9.588, 9.284, 10.601], [4.313, 7.846, 10.352], [8.802, 9.402, 20.559], [5.303, 6.679, 20.758], [1.803, 8.153, 22.144], [6.622, 8.391, 17.528], [3.544, 1.758, 22.568], [0.049, 0.317, 21.038], [5.296, 4.15, 20.562], [0.049, 5.566, 21.045], [6.662, 6.493, 12.585], [5.305, 8.153, 22.149], [3.558, 5.446, 18.87], [10.108, 0.981, 12.914], [7.05, 0.315, 21.045], [1.892, 0.014, 16.69], [7.048, 1.755, 22.573], [7.116, 3.069, 18.288], [0.053, 9.449, 22.511], [1.8, 6.679, 20.756], [8.669, 4.907, 17.07], [9.245, 3.537, 18.424], [1.799, 1.43, 20.752], [9.343, 9.794, 16.508], [8.797, 2.902, 22.149], [1.921, 9.561, 18.455], [1.231, 7.811, 17.454], [3.649, 8.264, 18.271], [7.588, 3.504, 15.934], [5.886, 4.912, 16.575], [1.797, 2.901, 22.145], [7.056, 9.449, 22.522], [2.031, 4.903, 16.742], [3.194, 1.687, 15.138], [3.552, 7.009, 22.568], [8.544, 7.03, 15.458], [7.9, 4.488, 14.236], [5.493, 4.117, 18.48], [8.35, 6.319, 13.55], [2.853, 6.633, 17.282], [0.049, 1.754, 22.569], [3.55, 5.566, 21.043], [8.802, 6.68, 20.757], [4.312, 3.233, 15.615], [1.895, 3.876, 18.431], [8.799, 1.432, 20.756], [10.134, 8.06, 16.138], [0.004, 10.286, 18.887], [3.555, 9.451, 22.52], [0.054, 7.007, 22.572], [9.084, 7.597, 17.972], [8.632, 9.514, 18.402], [5.308, 9.4, 20.563], [5.3, 1.428, 20.759], [6.808, 5.703, 18.965], [8.804, 8.153, 22.146], [7.05, 5.565, 21.046], [0.165, 4.995, 18.939], [4.035, 4.282, 14.01], [3.55, 0.316, 21.042], [7.04, 4.197, 22.523], [1.806, 9.4, 20.559], [6.044, 2.373, 15.298], [5.297, 2.903, 22.148], [6.992, 0.086, 18.898], [4.633, 10.364, 16.486], [5.19, 9.633, 18.306], [8.791, 4.152, 20.565], [7.054, 7.005, 22.574], [1.797, 4.15, 20.562], [7.461, 6.542, 17.3], [0.042, 4.197, 22.519], [3.546, 4.2, 22.52], [3.889, 3.114, 17.692], [8.989, 2.357, 16.638], [6.105, 3.934, 12.759], [3.419, 7.129, 15.412], [4.342, 6.112, 13.924], [0.51, 2.511, 18.247], [8.148, 8.407, 13.095], [0.798, 9.3, 9.856], [2.56, 3.469, 13.173], [0.002, 7.756, 11.53], [8.976, 10.136, 12.214], [10.479, 1.15, 16.846], [6.562, 0.042, 15.061]]}, "structure_after_r2SCAN": {"cell_angstrom": [10.5, 10.5, 28.0], "elements": "O Si O O Si O O O Si O O O Si Si O O Si O O Si Si Si O O O O O O O Si Si O O Si O Si Si O Si O O O O O O O Si O O Si O Si O Si O Si O O O Si O O O Si O O Si Si O O O O O O Hf O O Hf O Hf O Hf O O Hf O O O O O O Hf O O Hf Hf O O Hf O Hf O O O O O O Hf Hf Hf O Hf O Hf Hf O Hf O O O O Hf O O O Hf Hf O O Hf O O O Hf O O Hf O O O Hf O O O O Na O Li O O Li Li Li Li Li Na", "tags": "111010011110011110000000011011011100110100001000111110100110100100001011222122221211212122112121111122112111112221121122112212211222121112221221111111111111", "positions_angstrom": [[3.269, 9.568, 14.449], [3.476, 0.163, 15.657], [5.959, 6.155, 9.304], [5.727, 4.44, 7.514], [3.962, 8.39, 11.779], [9.86, 3.636, 6.114], [4.069, 10.345, 7.853], [7.484, 7.79, 10.566], [0.639, 1.86, 12.125], [6.802, 3.836, 9.857], [5.362, 8.664, 12.535], [3.89, 1.062, 5.511], [5.192, 7.603, 6.299], [6.218, 0.875, 11.091], [0.854, 5.037, 10.268], [3.206, 5.791, 9.357], [1.631, 6.268, 9.5], [2.062, 2.992, 5.863], [9.553, 6.292, 6.272], [6.739, 4.906, 8.672], [4.602, 10.347, 6.308], [10.162, 10.208, 6.74], [0.714, 2.523, 8.051], [4.682, 3.587, 5.426], [3.867, 2.398, 7.769], [3.834, 0.165, 18.909], [2.272, 1.621, 12.429], [0.279, 1.008, 5.943], [8.832, 2.18, 9.256], [8.5, 8.649, 9.624], [3.622, 2.554, 6.15], [1.44, 7.63, 10.283], [4.87, 1.142, 12.014], [6.911, 8.264, 12.044], [6.201, 0.14, 6.475], [4.479, 6.776, 9.142], [2.784, 8.019, 14.34], [0.537, 1.554, 10.498], [4.22, 1.172, 8.795], [3.149, 1.206, 9.992], [7.399, 4.626, 5.538], [4.439, 8.884, 5.601], [8.222, 4.952, 7.985], [5.248, 6.187, 5.504], [5.677, 1.117, 9.55], [1.017, 6.368, 7.98], [5.783, 4.693, 5.922], [9.318, 7.638, 8.608], [10.066, 6.04, 12.375], [10.45, 4.696, 11.552], [3.05, 9.72, 11.627], [3.344, 0.798, 11.555], [1.202, 7.87, 14.597], [8.778, 4.847, 6.439], [7.011, 10.058, 11.48], [7.301, 9.563, 6.978], [8.658, 9.953, 6.199], [0.72, 3.523, 12.4], [3.171, 7.421, 12.839], [10.303, 7.266, 7.364], [7.281, 2.067, 11.486], [10.142, 0.188, 8.294], [4.367, 7.405, 7.669], [8.058, 2.994, 10.405], [7.586, 9.566, 8.581], [0.325, 8.695, 6.71], [10.347, 1.604, 9.062], [0.586, 2.57, 6.435], [9.03, 4.021, 11.148], [6.732, 8.081, 6.576], [9.613, 9.287, 10.589], [4.353, 7.885, 10.311], [9.132, 9.338, 20.492], [5.633, 6.616, 20.691], [2.134, 8.09, 22.077], [6.886, 8.323, 17.464], [3.875, 1.694, 22.501], [0.38, 0.253, 20.971], [5.626, 4.086, 20.495], [0.38, 5.502, 20.978], [6.651, 6.545, 12.652], [5.635, 8.089, 22.082], [3.881, 5.401, 18.81], [10.092, 1.039, 12.917], [7.381, 0.252, 20.978], [2.198, -0.015, 16.65], [7.379, 1.691, 22.506], [7.43, 3.03, 18.136], [0.383, 9.385, 22.444], [2.131, 6.615, 20.689], [8.962, 4.883, 16.965], [9.575, 3.527, 18.32], [2.13, 1.366, 20.685], [9.712, 9.71, 16.479], [9.127, 2.838, 22.082], [2.236, 9.503, 18.39], [1.549, 7.74, 17.418], [3.979, 8.225, 18.186], [7.881, 3.442, 15.862], [6.145, 4.907, 16.527], [2.127, 2.838, 22.078], [7.386, 9.385, 22.454], [2.382, 4.846, 16.666], [3.471, 1.67, 15.068], [3.882, 6.946, 22.501], [8.758, 7.027, 15.401], [8.066, 4.522, 14.176], [5.804, 4.062, 18.417], [8.411, 6.36, 13.531], [3.182, 6.594, 17.22], [0.379, 1.691, 22.502], [3.881, 5.502, 20.976], [9.132, 6.616, 20.69], [4.582, 3.235, 15.554], [2.226, 3.82, 18.363], [9.13, 1.369, 20.689], [10.402, 7.951, 16.129], [0.327, 10.235, 18.84], [3.885, 9.388, 22.453], [0.384, 6.943, 22.505], [9.35, 7.528, 17.929], [8.959, 9.449, 18.353], [5.638, 9.336, 20.496], [5.631, 1.365, 20.692], [7.138, 5.628, 18.908], [9.134, 8.089, 22.079], [7.38, 5.501, 20.979], [0.497, 4.958, 18.853], [4.25, 4.273, 13.957], [3.88, 0.252, 20.975], [7.37, 4.134, 22.456], [2.137, 9.337, 20.492], [6.302, 2.366, 15.202], [5.627, 2.84, 22.081], [7.317, 0.032, 18.829], [4.917, 10.325, 16.377], [5.507, 9.614, 18.211], [9.121, 4.088, 20.498], [7.384, 6.942, 22.507], [2.127, 4.087, 20.495], [7.699, 6.487, 17.221], [0.372, 4.134, 22.452], [3.876, 4.137, 22.453], [4.204, 3.052, 17.643], [9.336, 2.35, 16.52], [6.26, 3.985, 12.71], [3.704, 7.106, 15.34], [4.656, 6.118, 13.78], [0.826, 2.48, 18.157], [8.15, 8.473, 13.111], [0.819, 9.307, 9.825], [2.685, 3.418, 13.265], [0.067, 7.782, 11.525], [9.013, 10.164, 12.196], [10.793, 1.11, 16.752], [6.602, -0.009, 14.656]]}, "run_times": ["melt and quench of 2 cells with the learned potential PET-MAD, 64 runs (156 atoms): 2,222 to 4,991 s each on 4 vCPUs (AMD EPYC, Intel Xeon).", "r²SCAN relaxation, 127 runs (156 atoms): 95 to 758 s each on 16 vCPUs (AMD EPYC, Intel Xeon).", "HSE06 single point, 4 runs (156 atoms): 324 to 595 s each on 16 vCPUs (AMD EPYC, Intel Xeon)."]}